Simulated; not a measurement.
{"formula": "Ba6TeSe5", "space_group": "C2/m", "property": "infrared spectrum", "method": {"name": "r²SCAN+rVV10, from the harmonic vibrations at Γ and the Born charges, with the response to a field in r²SCAN", "program": "dft", "known_error": "In our tests of r²SCAN on 200 measured infrared and Raman lines of 41 crystals, half of the frequencies were within 1.6% and nine in ten within 7%, soft ones worst, but no intensity was compared with a measurement."}, "notes": ["By symmetry, the optical modes are 7Ag + 8Bg, seen in Raman spectra alone; and 7Au + 11Bu, seen in infrared spectra alone.", "Only a few kinds of bond are examined in naming a mode's motion, so it may also stretch others.", "The lines are at their harmonic, transverse frequencies. Stability away from Γ wasn't calculated. Intensities are areas, averaged over directions and for a mole of the formula as it's written. A relative one has the largest as 100, and is null where symmetry forbids the line. Brackets give the direction of the field that is absorbed. Only the main shares of the kinetic energy are given.", "The values leave out spin–orbit coupling.", "The remaining notes are on the crystal's structure and ground state.", "The gap in r²SCAN+rVV10 is typically 20 to 30% too narrow, by our tests.", "With spin–orbit coupling a gap in r²SCAN+rVV10 is usually too narrow, so it needn't be nearer the real one than the gap without."], "caution": "Some of these results are doubtful; see the notes after them.", "values": {"infrared_active_lines": 18, "strongest_line_cm-1": 106, "its_intensity_km_per_mol": 423, "total_intensity_km_per_mol": 2175, "highest_polar_longitudinal_frequency_cm-1": 171, "lines": [{"frequency_cm-1": 65, "symmetry": "Bu (⊥ b)", "relative_intensity": 4, "raman_active": false, "kinetic_energy": "Ba 69%, Te 28%"}, {"frequency_cm-1": 68, "symmetry": "Bu (⊥ b)", "relative_intensity": 2, "raman_active": false, "kinetic_energy": "Ba 61%, Te 27%"}, {"frequency_cm-1": 68, "symmetry": "Au (∥ b)", "relative_intensity": 1, "raman_active": false, "kinetic_energy": "Ba 75%, Te 17%"}, {"frequency_cm-1": 69, "symmetry": "Bg", "relative_intensity": null, "raman_active": true, "kinetic_energy": "Ba 95%"}, {"frequency_cm-1": 70, "symmetry": "Ag", "relative_intensity": null, "raman_active": true, "kinetic_energy": "Ba 96%"}, {"frequency_cm-1": 72, "symmetry": "Bu (⊥ b)", "relative_intensity": 0, "raman_active": false, "kinetic_energy": "Ba 81%"}, {"frequency_cm-1": 74, "symmetry": "Bg", "relative_intensity": null, "raman_active": true, "kinetic_energy": "Ba 81%, Se 19%"}, {"frequency_cm-1": 77, "symmetry": "Bg", "relative_intensity": null, "raman_active": true, "kinetic_energy": "Ba 76%, Se 24%"}, {"frequency_cm-1": 78, "symmetry": "Ag", "relative_intensity": null, "raman_active": true, "kinetic_energy": "Ba 85%, Se 15%"}, {"frequency_cm-1": 81, "symmetry": "Bg", "relative_intensity": null, "raman_active": true, "kinetic_energy": "Ba 79%, Se 21%"}, {"frequency_cm-1": 90, "symmetry": "Au (∥ b)", "relative_intensity": 3, "raman_active": false, "kinetic_energy": "Ba 67%, Te 29%"}, {"frequency_cm-1": 99, "symmetry": "Bu (⊥ b)", "relative_intensity": 26, "raman_active": false, "kinetic_energy": "Se 88%", "motion": "stretches Ba–Se"}, {"frequency_cm-1": 99, "symmetry": "Ag", "relative_intensity": null, "raman_active": true, "kinetic_energy": "Ba 83%, Se 17%"}, {"frequency_cm-1": 100, "symmetry": "Au (∥ b)", "relative_intensity": 24, "raman_active": false, "kinetic_energy": "Ba 70%, Se 28%"}, {"frequency_cm-1": 102, "symmetry": "Bu (⊥ b)", "relative_intensity": 20, "raman_active": false, "kinetic_energy": "Se 56%, Te 25%, Ba 19%"}, {"frequency_cm-1": 102, "symmetry": "Au (∥ b)", "relative_intensity": 1, "raman_active": false, "kinetic_energy": "Se 84%"}, {"frequency_cm-1": 103, "symmetry": "Bu (⊥ b)", "relative_intensity": 75, "raman_active": false, "kinetic_energy": "Se 55%, Te 22%, Ba 22%"}, {"frequency_cm-1": 103, "symmetry": "Ag", "relative_intensity": null, "raman_active": true, "kinetic_energy": "Ba 88%"}, {"frequency_cm-1": 105, "symmetry": "Bg", "relative_intensity": null, "raman_active": true, "kinetic_energy": "Se 86%", "motion": "stretches Ba–Se"}, {"frequency_cm-1": 106, "symmetry": "Au (∥ b)", "relative_intensity": 100, "raman_active": false, "kinetic_energy": "Se 50%, Ba 49%", "motion": "stretches Ba–Se"}, {"frequency_cm-1": 106, "symmetry": "Bu (⊥ b)", "relative_intensity": 88, "raman_active": false, "kinetic_energy": "Se 61%, Ba 26%", "motion": "stretches Ba–Se"}, {"frequency_cm-1": 109, "symmetry": "Bg", "relative_intensity": null, "raman_active": true, "kinetic_energy": "Se 82%, Ba 18%", "motion": "stretches Ba–Se"}, {"frequency_cm-1": 111, "symmetry": "Bu (⊥ b)", "relative_intensity": 70, "raman_active": false, "kinetic_energy": "Se 46%, Ba 29%, Te 25%"}, {"frequency_cm-1": 113, "symmetry": "Bg", "relative_intensity": null, "raman_active": true, "kinetic_energy": "Se 74%, Ba 26%", "motion": "stretches Ba–Se"}, {"frequency_cm-1": 114, "symmetry": "Ag", "relative_intensity": null, "raman_active": true, "kinetic_energy": "Se 63%, Ba 37%", "motion": "stretches Ba–Se"}, {"frequency_cm-1": 118, "symmetry": "Au (∥ b)", "relative_intensity": 8, "raman_active": false, "kinetic_energy": "Se 65%, Te 18%, Ba 17%", "motion": "stretches Ba–Se"}, {"frequency_cm-1": 120, "symmetry": "Bu (⊥ b)", "relative_intensity": 21, "raman_active": false, "kinetic_energy": "Se 45%, Ba 28%, Te 27%"}, {"frequency_cm-1": 122, "symmetry": "Au (∥ b)", "relative_intensity": 34, "raman_active": false, "kinetic_energy": "Ba 54%, Se 32%"}, {"frequency_cm-1": 123, "symmetry": "Ag", "relative_intensity": null, "raman_active": true, "kinetic_energy": "Se 57%, Ba 43%", "motion": "stretches Ba–Se"}, {"frequency_cm-1": 124, "symmetry": "Bg", "relative_intensity": null, "raman_active": true, "kinetic_energy": "Se 89%", "motion": "stretches Ba–Se"}, {"frequency_cm-1": 128, "symmetry": "Bu (⊥ b)", "relative_intensity": 25, "raman_active": false, "kinetic_energy": "Se 69%, Ba 21%", "motion": "stretches Ba–Se"}, {"frequency_cm-1": 129, "symmetry": "Ag", "relative_intensity": null, "raman_active": true, "kinetic_energy": "Ba 69%, Se 31%"}, {"frequency_cm-1": 136, "symmetry": "Bu (⊥ b)", "relative_intensity": 12, "raman_active": false, "kinetic_energy": "Se 90%", "motion": "stretches Ba–Se"}]}, "structure": {"cell": {"a": 8.182, "b": 14.168, "c": 8.178, "beta": 109.5}, "sites": [["Ba", "4i", 0.2577, 0, 0.7442], ["Ba", "8j", 0.2435, 0.3284, 0.7458], ["Te", "2a", 0, 0, 0], ["Se", "2d", 0, 0.5, 0.5], ["Se", "4g", 0, 0.3331, 0], ["Se", "4h", 0, 0.1647, 0.5]], "relaxed_in": "r²SCAN+rVV10", "starting_structure": "a calculated one from the Alexandria database"}, "ground_state": {"method": "r²SCAN+rVV10", "program": "dft", "energy_above_hull_meV_per_atom": 11, "magnetic_order": "none"}, "notes_on_the_results": {"notes": ["The second strongest line, at 106 cm⁻¹, is 88% as strong as the strongest, so a small error could make them change places.", "The Born charges, as means over directions and each element's atoms, are 2.54 for Ba, −2.39 for Te and −2.57 for Se."]}, "run_times": {"this_property": ["r²SCAN+rVV10 finite-difference Γ-point phonons with their ground state (12 atoms, 36 k-points): 1.7 min on 16 vCPUs (AMD EPYC).", "r²SCAN DFPT permittivity and Born charges with their ground state (12 atoms, 36 k-points, further k-points of its own for the field's response): 31 s on 16 vCPUs (AMD EPYC).", "Together these used 35 vCPU-minutes."]}}